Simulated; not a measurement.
{"formula": "ZrSnO3", "space_group": "R-3", "property": "band gap", "method": {"name": "HSE06, without phonons or spin–orbit coupling, but for the values that name the coupling", "program": "dft", "known_error": "In our tests on 31 oxides and halides of Zn, Cd, Ga, In, Ge, Sn or Sb, HSE06's gap was nearly always narrower than the measured one, by 0.55 eV on average."}, "notes": ["HSE06's band edges were sought on its k-mesh, at points where the ground state's bands lie at or near their edges, and where its own levels pointed to a narrower gap. So a place that symmetry doesn't fix is usually taken from those bands, and is only rough.", "The change that spin–orbit coupling makes to the gap is from HSE06 made self-consistent with it.", "Coordinates of k are in the reciprocal axes of the conventional cell."], "values": {"band_gap_eV": 2.94, "gap_type": "indirect", "valence_top_at": "Γ", "conduction_bottom_at": "near k = (0.23, 0.4, 0.2)", "least_direct_gap_eV": 3.8, "least_direct_gap_at": "Γ", "band_gap_with_spin_orbit_eV": 2.92, "least_direct_gap_with_spin_orbit_eV": 3.71}, "structure": {"cell": {"a": 5.425, "c": 20.283}, "sites": [["Zr", "6c", 0, 0, 0.1677], ["Sn", "6c", 0, 0, 0.392], ["O", "18f", 0.0017, 0.3425, 0.5542]], "relaxed_in": "r²SCAN+rVV10", "starting_structure": "a calculated one from the Alexandria database"}, "ground_state": {"method": "r²SCAN+rVV10", "program": "dft", "energy_above_hull_meV_per_atom": 165, "band_gap_eV": 2.36, "band_gap_with_spin_orbit_eV": 2.34, "magnetic_order": "none"}, "run_times": {"this_property": ["HSE06 single point with band energies, 2 runs (10 atoms): 9 s (25 k-points, bands at 1 k-point) and 15 s (81 k-points, bands at 4 k-points) on 16 vCPUs (AMD EPYC).", "HSE06+SOC single point with band energies (10 atoms, 25 k-points, bands at 1 k-point): 44 s on 16 vCPUs (AMD EPYC).", "Together these used 18 vCPU-minutes."]}}